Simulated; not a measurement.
{"title": "On fluorinated rutile SnO₂(110), with 9.3 F per nm², one Sn atom takes 2 N₂H₄", "sort": "ligand addition", "process": "A model of a step in thermal atomic layer etching. Materials and reagents are varied systematically, so this pair needn't be a known or workable etch.", "surface": "fluorinated rutile SnO₂(110), with 9.3 F per nm². The reacting atom is one of the top Sn atoms, chosen for its bonds to F. It starts with 5 O and 1 F as neighbours, of which 1 F is terminal.", "notation": "Each energy is that of its equation's right side less the left, so it's negative where energy is released. What isn't in square brackets is a gas.", "series": [{"series": "On fluorides and fluorinated surfaces, a metal atom takes 2 N₂H₄", "what_changes": "the surface", "here": "fluorinated rutile SnO₂(110), with 9.3 F per nm²"}, {"series": "On fluorinated rutile SnO₂(110), with 9.3 F per nm², one Sn atom takes 2 of a neutral base", "what_changes": "the ligand", "here": "N₂H₄"}, {"series": "On fluorinated rutile SnO₂(110), with 9.3 F per nm², one Sn atom takes one N₂H₄ after another", "what_changes": "their number", "here": 2}], "method": {"slab": "The slab was cut from the bulk crystal, with 4 trilayers, of which the lowest 2 are held. Some of the top layer's O were each exchanged for two F, at places that were sought with the learned potential PET-MAD and ranked in r²SCAN+rVV10. Its back has the same ending, which is held too. For this record DFT relaxed all but the 78 held atoms of the slab's 156 (Sn₄₈O₈₄F₂₄), in a periodic cell of 11.71 by 11.71 Å at 70° (1.29 nm²) that is 35 Å high.", "dft": "Plane-wave PAW DFT in our DFT code, with a cutoff of 570 eV (around which the plane waves fade out), the Γ point alone, Gaussian smearing of 0.02 eV and a dipole correction. Each gas is one molecule in a box, at the same cutoff. Structures were converged on r²SCAN+rVV10's own forces, to 0.03 eV/Å unless a doubt says otherwise, by our optimiser, in which a learned potential only chooses the next point. Each energy is then a single point with a search for lower electronic states, magnetic ones included. The values in HSE06-D3(BJ), rev-vdW-DF2, RPBE and ωB97M-V are such single points on r²SCAN+rVV10's structures, and not those methods' own minima or saddles. RPBE has no dispersion term, so can put a state that dispersion binds, as it does a large adsorbed molecule, far too high.", "search": "Each changed surface was searched with the potential PET-MAD-S 1.6, learned from r²SCAN without spin, with D3(BJ) added, in 240 to 768 relaxations from random starts, short hot dynamics, ligands placed anew and hops of anions. Only forms in which every ligand is whole and bonded to the reacting atom, and no other metal atom has moved by over 1.6 Å, were counted. Those counts include a deeper search, from new starts and with more moves of anions, for the surface with 2 N₂H₄ on its Sn atom and the surface without its Sn atom and 4 F. The vacancy was also searched without the limit on moves, which gained 0.1 eV at most. More starts were then made from these states' forms and their relatives' (with other ligands, or more or fewer, on this slab or a like one), and most were first relaxed and ranked with a second learned potential. Such a start led DFT to the given form of [the surface with 2 N₂H₄ on its Sn atom]. This record's counts and times leave out that ranking, and the starts that weren't kept. Molecules' shapes and spins were searched with the learned potential OrbMol-v2. DFT relaxed the lowest one or few of each, and its own lowest is given. A lower form may exist."}, "known_errors": ["This sort of step hasn't been checked against measurements on surfaces.", "A search with twice the effort and another seed led DFT to a form of one of the changed surfaces over 0.1 eV lower in 11 of 46 repeated cases (by up to 1.33 eV). Those repeats were made without any deeper search. On halides, slabs with 1.5 to 2.1 times the atoms changed 12 cases' energies by 0.076 eV on average (2.1% of their mean size), and by at most 0.22. VASP, on the same structures and where it found the same total moments, changed 26 cases' energies by 0.035 eV on average (1.3% of their mean size), and by at most 0.18. A finer k-mesh changed 24 cases' energies by 0.007 eV on average (0.2% of their mean size), and by at most 0.08.", "With two or more ligands on the atom, one search alone can miss a far lower form. ", "Molecules and crystals passed our check of the changes between like cases, against measured or tabulated enthalpies, which include the vibrations that these energies lack. r²SCAN+rVV10's mean errors, with their shares of the enthalpies' mean size, were 0.17 eV (5%) for 19 sublimations of halides, 0.10 eV (9%) for 13 gaseous dimers and adducts, 0.31 eV (33%) for 9 gas reactions that each exchange two to four F for Cl (half of it from InF₃ alone) and 0.33 eV (35%) for 4 reactions that form gaseous acetylacetonates. In the first two groups its values mostly lie above the enthalpies. On r²SCAN+rVV10's structures the four shares were 4, 8, 50 and 52% in HSE06-D3(BJ); 11, 10, 39 and 46% in rev-vdW-DF2; 43, 42, 41 and 53% in RPBE; 4, 5, 35 and 24% in ωB97M-V.", "Energies are electronic ones, extrapolated to no smearing, with no zero-point, thermal or entropy terms and no spin–orbit coupling. They hold for this slab and coverage, and the slab's size wasn't varied for this case.", "These are differences between minima. No barrier was calculated, nor any decomposition of the ligands, and each gas is the one written molecule, though some would condense or form larger ones."], "doubts": ["Binding on this face changes with the number of layers. On the bare slab, split water is bound about 0.1 eV (6%) more weakly than with five or six."], "values": [{"quantity": "energy to take up the last ligand", "definition": "[the surface with 1 N₂H₄ on its Sn atom] + N₂H₄ → [the surface with 2 N₂H₄ on its Sn atom]", "eV": {"r²SCAN+rVV10": -0.01, "HSE06-D3(BJ)": 0.19, "rev-vdW-DF2": 0.1}}, {"quantity": "energy for the atom to leave with its ligands", "definition": "[the surface with 2 N₂H₄ on its Sn atom] → [the surface without its Sn atom and 4 F] + SnF₄(N₂H₄)₂", "eV": {"r²SCAN+rVV10": 4.32, "HSE06-D3(BJ)": 4.1, "rev-vdW-DF2": 3.22, "ωB97M-V": 4.41}}, {"quantity": "energy for the atom to leave as its plain halide", "definition": "[the starting surface] → [the surface without its Sn atom and 4 F] + SnF₄", "eV": {"r²SCAN+rVV10": 5.96, "HSE06-D3(BJ)": 5.73, "rev-vdW-DF2": 4.69, "RPBE": 2.67, "ωB97M-V": 5.98}, "agreement": "The 4 methods with dispersion agree on the sign, and span 1.29 eV, or 22% of r²SCAN+rVV10's value. RPBE, without dispersion, has the same sign as r²SCAN+rVV10."}, {"quantity": "energy of the whole removal from this site", "definition": "[the starting surface] + 2 N₂H₄ → [the surface without its Sn atom and 4 F] + SnF₄(N₂H₄)₂", "eV": {"r²SCAN+rVV10": 3.09, "HSE06-D3(BJ)": 3.18, "rev-vdW-DF2": 2.19, "RPBE": 0.95, "ωB97M-V": 3.33}, "agreement": "The 4 methods with dispersion agree on the sign, and span 1.14 eV, or 37% of r²SCAN+rVV10's value. RPBE, without dispersion, has the same sign as r²SCAN+rVV10."}], "notes": ["In the search for the surface with 1 N₂H₄ on its Sn atom, the learned potential met a form 0.36 eV below its own lowest, in which a ligand was no longer bonded to the reacting atom, and which DFT didn't calculate. That form was passed over, so the state may be metastable.", "With 1 N₂H₄, 1 of the surface's own F has gone to a new site, and that state's energy includes this, on which the methods can differ much.", "In the search for the surface with 2 N₂H₄ on its Sn atom, the learned potential met a form 2.42 eV below the given one, in which a ligand broke up or bonded to another atom than a metal's, and which DFT didn't calculate. That form was passed over, so the state may be metastable.", "With 2 N₂H₄, 1 of the surface's own F has gone to a new site, and that state's energy includes this, on which the methods can differ much."], "states": {"about": "All of these are r²SCAN+rVV10's, unless a key names another method. An atom's number is its place in the cell, and a bonded neighbour is any atom within about 1.3 times the sum of the covalent radii. A slab's gap and edges are those of the whole thin slab at its k-points, surface states and underside included, so they aren't the material's own. Where a molecule has no bound empty level, its LUMO is a state of its box. The dipole is the whole cell's, and is positive where its positive end is on top. Numbers differ from state to state. Positions are those of the reacting atom, its ligands and their bonded neighbours, or of the atoms around a vacancy, with the vacuum along +z.", "each": [{"state": "the starting surface", "formula": "Sn₄₈O₈₄F₂₄", "bonded_neighbours_Å": {"Sn139": "F151 1.90, O109 2.09, O123 2.09, O131 2.09, O127 2.09, O121 2.09"}, "bonds_that_tie_it_to_the_surface_Å": {"Sn139": [2.09, 2.09, 2.09, 2.09, 2.09]}, "bader_charges_e": {"Sn139": 2.65}, "gap_eV": {"r²SCAN+rVV10": 2.17, "HSE06-D3(BJ)": 3.29}, "band_edges_from_the_vacuum_eV": {"r²SCAN+rVV10": {"highest_filled": -9.93, "lowest_empty": -7.76}, "HSE06-D3(BJ)": {"highest_filled": -10.93, "lowest_empty": -7.64}}, "dipole_e_Å": -0.01, "positions_Å": "O109 7.16 0.92 16.07; O121 9.24 0.74 18.04; O123 6.62 -1.09 18.04; O127 5.08 1.10 18.04; O131 7.70 2.94 18.04; Sn139 7.16 0.92 18.15; F151 7.16 0.92 20.05"}, {"state": "the surface with 1 N₂H₄ on its Sn atom", "formula": "Sn₄₈N₂H₄O₈₄F₂₄", "other_starts_relaxed_by_dft_lie_higher_by_eV": [0.07, 0.07, 0.57], "bonded_neighbours_Å": {"Sn139": "O109 2.05, O131 2.06, O123 2.08, O121 2.09, O127 2.10, N157 2.20"}, "bonds_that_tie_it_to_the_surface_Å": {"Sn139": [2.05, 2.06, 2.08, 2.09, 2.1]}, "ligands'_bonds_to_metal_atoms_Å": ["N₂H₄: N157–Sn139 2.20"], "rise_from_its_starting_place_Å": -0.07, "bader_charges_e": {"Sn139": 2.51, "N157": -0.85, "sum over the ligands": 0.31}, "gap_eV": {"r²SCAN+rVV10": 0.77, "HSE06-D3(BJ)": 1.58}, "dipole_e_Å": 0.45}, {"state": "the surface with 2 N₂H₄ on its Sn atom", "formula": "Sn₄₈N₄H₈O₈₄F₂₄", "other_starts_relaxed_by_dft_lie_higher_by_eV": [0.19], "bonded_neighbours_Å": {"Sn139": "O131 2.09, O123 2.10, O121 2.10, O127 2.10, O109 2.31, N157 2.37, N163 2.41"}, "bonds_that_tie_it_to_the_surface_Å": {"Sn139": [2.09, 2.1, 2.1, 2.1, 2.31]}, "ligands'_bonds_to_metal_atoms_Å": ["N₂H₄: N157–Sn139 2.37", "N₂H₄: N163–Sn139 2.41"], "rise_from_its_starting_place_Å": 0.28, "bader_charges_e": {"Sn139": 2.52, "N157": -0.8, "N163": -0.79, "sum over the ligands": 0.36}, "gap_eV": {"r²SCAN+rVV10": 1.5, "HSE06-D3(BJ)": 2.46}, "band_edges_from_the_vacuum_eV": {"r²SCAN+rVV10": {"highest_filled": -7.65, "lowest_empty": -6.15}, "HSE06-D3(BJ)": {"highest_filled": -8.47, "lowest_empty": -6.01}}, "dipole_e_Å": 1.15, "positions_Å": "O109 7.14 0.93 16.12; O121 9.16 0.77 17.90; O123 6.63 -1.08 18.19; O127 5.09 1.09 17.94; O131 7.68 2.94 18.21; Sn139 7.13 0.94 18.43; N157 8.25 0.33 20.42; N158 7.52 -0.55 21.29; H159 9.21 0.02 20.26; H160 8.29 1.24 20.90; H161 7.32 -1.41 20.79; H162 8.11 -0.79 22.09; N163 5.97 1.55 20.44; N164 6.70 2.41 21.33; H165 5.01 1.86 20.30; H166 5.93 0.64 20.90; H167 6.16 2.54 22.19; H168 6.78 3.33 20.90"}, {"state": "N₂H₄", "formula": "N₂H₄", "other_starts_relaxed_by_dft_lie_higher_by_eV": [0.12], "bader_charges_e": {"N1": -0.69}}, {"state": "the surface without its Sn atom and 4 F", "formula": "Sn₄₇O₈₄F₂₀", "other_starts_relaxed_by_dft_lie_higher_by_eV": [0.21, 0.46], "bonded_neighbours_Å": {"O109": "Sn85 1.97, Sn90 1.98", "O121": "Sn135 1.94, Sn143 1.95", "O131": "Sn136 1.94, Sn143 1.95", "O123": "Sn139 1.95, Sn133 1.95", "O127": "Sn139 1.95, Sn134 1.95", "Sn139": "O123 1.95, O127 1.95, O110 2.01, O126 2.16, O129 2.16", "Sn143": "O131 1.95, O121 1.95, O111 2.01, O122 2.11, O132 2.11", "Sn133": "O123 1.95, O128 2.04, O117 2.05, O115 2.06, F144 2.09, F149 2.15"}, "gap_eV": {"r²SCAN+rVV10": 1.68, "HSE06-D3(BJ)": 2.74}, "dipole_e_Å": 1.01, "positions_Å": "O109 7.17 0.92 16.01; O121 9.44 0.78 18.42; O123 6.51 -1.29 18.44; O127 4.86 1.07 18.44; O131 7.81 3.11 18.42; Sn133 7.75 -2.73 18.02; Sn139 4.66 -0.83 18.03; Sn143 9.67 2.67 18.02"}, {"state": "SnF₄(N₂H₄)₂", "formula": "SnN₄H₈F₄", "other_starts_relaxed_by_dft_lie_higher_by_eV": [0.1], "bonded_neighbours_Å": {"Sn1": "F2 1.92, F5 1.93, F4 1.95, F3 1.98, N6 2.24, N12 2.29"}, "bader_charges_e": {"Sn1": 2.69, "F2": -0.74, "F3": -0.77, "F4": -0.76, "F5": -0.74, "N6": -0.79, "N12": -0.77}, "homo_lumo_gap_eV": {"r²SCAN+rVV10": 5.18, "HSE06-D3(BJ)": 6.08}, "positions_Å": "Sn1 8.15 7.86 8.97; F2 7.30 7.81 10.69; F3 9.52 9.21 9.45; F4 6.69 7.09 7.93; F5 9.32 6.32 9.05; N6 9.06 8.19 6.95; N7 10.51 8.05 6.91; H8 8.67 7.51 6.29; H9 8.83 9.11 6.58; H10 10.83 8.69 7.64; H11 10.68 7.13 7.32; N12 6.93 9.77 8.66; N13 7.71 10.79 8.01; H14 6.15 9.51 8.07; H15 6.58 10.03 9.58; H16 7.24 11.68 8.10; H17 8.58 10.83 8.54"}, {"state": "SnF₄", "formula": "SnF₄", "bonded_neighbours_Å": {"Sn1": "F5 1.88, F4 1.88, F2 1.88, F3 1.88"}, "bader_charges_e": {"Sn1": 2.72, "F5": -0.68}}]}, "run_times": ["r²SCAN+rVV10 relaxation in our DFT code, with the learned potential PET-MAD choosing the steps, 12 runs (151 to 168 atoms): 72 to 251 s each on 16 vCPUs (AMD EPYC, AMD EPYC 9755, Intel Xeon).", "r²SCAN+rVV10 single point in our DFT code, with a search for lower electronic states, 12 runs (151 to 168 atoms): 98 to 294 s each on 16 vCPUs (AMD EPYC, AMD EPYC 9755, Intel Xeon, Intel Xeon 6975P-C, Intel Xeon Platinum 8375C).", "search for low forms with the learned potential PET-MAD and D3(BJ), 7 runs (151 to 168 atoms): 2,344 to 5,797 s each on 16 vCPUs (AMD EPYC, Intel Xeon).", "search for low forms with the learned potential PET-MAD and D3(BJ) (156 atoms): 2,001 s on 32 vCPUs (Intel Xeon).", "rev-vdW-DF2 single point in our DFT code, with a search for lower electronic states, 5 runs (151 to 168 atoms): 67 to 197 s each on 16 vCPUs (AMD EPYC, AMD EPYC 9755, Intel Xeon).", "RPBE single point in our DFT code, with a search for lower electronic states, 5 runs (151 to 168 atoms): 55 to 121 s each on 16 vCPUs (AMD EPYC, AMD EPYC 9755, Intel Xeon, Intel Xeon 6975P-C).", "HSE06-D3(BJ) single point in our DFT code, with a search for lower electronic states (156 atoms): 15 s on one H200.", "ωB97M-V single point in our DFT code, with a search for lower electronic states (156 atoms): 35 s on one H200.", "HSE06-D3(BJ) single point in our DFT code, with a search for lower electronic states, 2 runs (162 to 168 atoms): 20 to 24 s each on one H100.", "ωB97M-V single point in our DFT code, with a search for lower electronic states (168 atoms): 47 s on one H100.", "search for a molecule's low forms with the learned potential OrbMol-v2, 3 runs (5 to 17 atoms): 13 to 36 s each on 8 vCPUs (AMD EPYC, Intel Xeon).", "r²SCAN+rVV10 relaxation of a molecule in our DFT code, with the learned potential OrbMol-v2 choosing the steps, 5 runs (5 to 17 atoms): 15 to 35 s each on 16 vCPUs (AMD EPYC).", "r²SCAN+rVV10 single point of a molecule in our DFT code, with a search for lower electronic states, 3 runs (5 to 6 atoms): 27 to 35 s each on 8 vCPUs (AMD EPYC).", "rev-vdW-DF2 single point of a molecule in our DFT code, with a search for lower electronic states, 2 runs (5 to 6 atoms): 20 to 45 s each on 8 vCPUs (AMD EPYC).", "RPBE single point of a molecule in our DFT code, with a search for lower electronic states, 2 runs (5 to 6 atoms): 10 to 24 s each on 8 vCPUs (AMD EPYC).", "HSE06-D3(BJ) single point of a molecule in our DFT code, with a search for lower electronic states (6 atoms): 21 s on 8 vCPUs (AMD EPYC).", "ωB97M-V single point of a molecule in our DFT code, with a search for lower electronic states (6 atoms): 74 s on 8 vCPUs (AMD EPYC).", "HSE06-D3(BJ) single point in our DFT code, with a search for lower electronic states, 2 runs (151 atoms): 732 to 964 s each on 16 vCPUs (AMD EPYC, Intel Xeon).", "ωB97M-V single point in our DFT code, with a search for lower electronic states, 2 runs (151 atoms): 1,204 to 1,850 s each on 16 vCPUs (AMD EPYC, Intel Xeon).", "r²SCAN+rVV10 single point of a molecule in our DFT code, with a search for lower electronic states, 2 runs (17 atoms): 95 to 106 s each on 16 vCPUs (Intel Xeon).", "rev-vdW-DF2 single point of a molecule in our DFT code, with a search for lower electronic states (17 atoms): 54 s on 16 vCPUs (Intel Xeon).", "RPBE single point of a molecule in our DFT code, with a search for lower electronic states (17 atoms): 42 s on 16 vCPUs (Intel Xeon).", "HSE06-D3(BJ) single point of a molecule in our DFT code, with a search for lower electronic states (17 atoms): 13 s on one H100.", "ωB97M-V single point of a molecule in our DFT code, with a search for lower electronic states (17 atoms): 20 s on one H100.", "HSE06-D3(BJ) single point of a molecule in our DFT code, with a search for lower electronic states (5 atoms): 10 s on one H200.", "ωB97M-V single point of a molecule in our DFT code, with a search for lower electronic states (5 atoms): 13 s on one H200."]}